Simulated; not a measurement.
{"formula": "SrNi2Rh", "space_group": "Pmmn", "property": "plasma frequency and Fermi velocity", "method": {"name": "r²SCAN", "program": "The DFT code and BoltzTraP2 26.3.1", "known_error": "In our tests on 28 metals, its plasma frequencies missed the measured ones by 13% in the median and were mostly too high, most of all in the magnets Fe and FeSn, at 1.7 and 2.6 times the measured."}, "notes": ["BoltzTraP2 interpolated the bands from 5544 irreducible k-points. The sums over the Fermi surface are at 300 K, without spin–orbit coupling. The plasma frequency is Drude's, unscreened. All electrons are taken to have one mean free path λ, which isn't calculated. Correlations that make electrons heavier are left out.", "These are the figures of the magnetic order that is given, and can change much with that order."], "caution": "The crystal's structure or ground state is in some doubt; see the notes after the results.", "structure": {"origin_choice": 2, "cell": {"a": 4.144, "b": 6.841, "c": 5.526}, "sites": [["Sr", "2a", 0.25, 0.25, 0.1049], ["Ni", "4e", 0.25, 0.0651, 0.5878], ["Rh", "2b", 0.25, 0.75, 0.3944]], "relaxed_in": "r²SCAN", "starting_structure": "a calculated one from the Alexandria database"}, "values": {"plasma_frequency_eV": 2.35, "rms_fermi_velocity_1e5_m_per_s": 2.04, "resistivity_times_mean_free_path_1e-16_ohm_m2": 22.8, "lowest_plasma_frequency_eV": 0.95, "highest_plasma_frequency_eV": 2.91, "resistivity_times_mean_free_path_along_best_axis_1e-16_ohm_m2": 14.2, "resistivity_times_mean_free_path_along_worst_axis_1e-16_ohm_m2": 168}, "ground_state": {"method": "r²SCAN", "program": "dft", "energy_above_hull_meV_per_atom": 54, "magnetic_order": "antiferromagnetic", "kind_of_order_is_decided_in_this_method": false}, "notes_on_the_results": {"notes": ["The plasma frequency is 2.91 eV along a, 2.68 along b and 0.95 along c, with a root mean square of 2.35. On their own k-mesh, these sums have 0.99 states per eV and atom at the Fermi level.", "The resistivity times λ is 14.2 × 10⁻¹⁶ Ω m² along a, 18.2 along b and 168 along c, with a harmonic mean of 22.8.", "The remaining notes are on the crystal's structure and ground state.", "Another structure of this formula, one from Alexandria in space group R-3m, lies 6 meV per atom below the crystal.", "The magnetic order is undecided, since the lowest states are too close to rank with confidence. DFT often gives a metal weak moments that the real one lacks, so this one's may not be real.", "The ground state leaves out spin–orbit coupling, which is strong on Rh, and can change or remove the moments, and with them the order and any gap."]}, "run_times": {"this_property": ["r²SCAN single point with band energies, 35 runs (16 atoms, 288 k-points, spin-polarised): from 32 s (bands at 54 k-points) to 2.2 min (bands at 326 k-points) on 16 vCPUs, summing to 38 min.", "BoltzTraP2, band interpolation and Boltzmann transport, 5 runs (16 atoms, 26 bands): from 5 s (54 irreducible k-points) to 29 s (2,054 irreducible k-points) on 4 vCPUs (Intel Xeon), summing to 55 s.", "BoltzTraP2, band interpolation and Boltzmann transport (16 atoms, 26 bands, 5,544 irreducible k-points): 2.2 min on 32 vCPUs (AMD EPYC).", "Together these used 11 vCPU-hours."]}}